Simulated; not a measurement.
{"formula": "CrFeCoGa", "space_group": "F-43m", "property": "orbital make-up of the electronic states", "method": {"name": "r²SCAN, with Löwdin's projections of the states", "program": "our DFT code", "known_error": "In our tests on 61 crystals, our DFT code and VASP agreed within 0.05 eV on a centre and 1 point on a share nine times in ten, but another choice of orbitals often changes a share by 10 to 60% of itself, and typically moves a centre by 0.1 eV, or by 0.3 for an early metal's d and 0.7 for a metal's p."}, "notes": ["Our DFT code projects the states on free atoms' orbitals, made orthogonal by Löwdin's method, and our own script averages over energy, so counts and shares are approximate.", "A shell's centre is the mean energy of the middle 80% of its filled states, over all its element's atoms, and its marks are the means around their 10% and 90% points. Its count includes its share of the bonds, so a formally empty shell has one too.", "Energies are from the Fermi level, and states are counted down to −12 eV, or −17 for Cr 3d, Ga 4s and Ga 4p. A shell may have gaps between its marks, so its centre is a mean and needn't be a level. Weight in a distant band can pull a mark far out, and the centre too.", "Densities of states are of both spins, and are converged to about 5%, except beside narrow peaks and in dips. Those at the Fermi level are averaged over about 0.1 eV, so beside a steep edge they take in its tail.", "The rest of the states lies in shells that aren't named, such as most elements' outer s, or in no orbital, as between the atoms. Most metals' empty p shells aren't projected on, so their neighbours' counts and shares take in part of that weight.", "The remaining notes are on the crystal's structure and ground state.", "r²SCAN puts the magnetic metals Cr, Fe and Co too low in energy beside many of their compounds, so one that has been made can seem unstable, most of all where that element is among its competing phases.", "r²SCAN can give a metal moments that are too large, or that the real one lacks, and can choose the wrong order."], "values": {"filled_shells": {"Cr 3d": {"electrons_per_atom": 5.1, "centre_eV": -2.13, "lower_mark_eV": -4.6, "upper_mark_eV": -0.5}, "Fe 3d": {"electrons_per_atom": 6.8, "centre_eV": -2.48, "lower_mark_eV": -4.2, "upper_mark_eV": -0.7}, "Co 3d": {"electrons_per_atom": 7.8, "centre_eV": -2.2, "lower_mark_eV": -4.0, "upper_mark_eV": -0.9}, "Ga 4s": {"electrons_per_atom": 1.2, "centre_eV": -7.7, "lower_mark_eV": -9.4, "upper_mark_eV": -3.0}, "Ga 4p": {"electrons_per_atom": 2.7, "centre_eV": -3.8, "lower_mark_eV": -6.2, "upper_mark_eV": -1.3}}, "states_at_the_fermi_level_per_eV_per_atom": 0.33, "mean_states_per_eV_per_atom_in_ranges_from_the_fermi_level": {"−1.5 to 0 eV": 1.26, "−0.3 to 0 eV": 0.55, "0 to 0.3 eV": 0.29, "0 to 1.5 eV": 0.8}, "shares_at_the_fermi_level_percent": {"Cr 3d": 47, "Fe 3d": 33, "Co 3d": 7, "Ga 4p": 6, "Ga 4s": 4, "the rest": 4}, "states_at_the_fermi_level_per_eV_per_atom_of_its_element": {"Cr 3d": 0.62, "Fe 3d": 0.44, "Co 3d": 0.088, "Ga 4s": 0.047, "Ga 4p": 0.073}}, "structure": {"cell": {"a": 5.773}, "sites": [["Cr", "4a", 0, 0, 0], ["Fe", "4c", 0.25, 0.25, 0.25], ["Co", "4d", 0.75, 0.75, 0.75], ["Ga", "4b", 0.5, 0.5, 0.5]], "relaxed_in": "r²SCAN", "starting_structure": "a calculated one from the Materials Cloud three-dimensional crystals database, as copied in the data set Massive Atomic Diversity"}, "ground_state": {"method": "r²SCAN", "program": "our DFT code", "energy_above_hull_meV_per_atom": 182, "magnetic_order": "ferrimagnetic"}, "notes_on_the_results": {"notes": ["Within 1.5 eV of the Fermi level the density of states, per eV and atom and averaged over about 0.1 eV, is highest (2.43) at −1.05 eV. It stays above half of that from −1.53 to −0.88 eV, which reaches beyond those 1.5 eV. Within 1.5 eV of the Fermi level it is lowest (0.28) at +0.20 eV."]}, "run_times": {"this_property": ["Our DFT code, r²SCAN single point with density of states (4 atoms, 11×11×11 k-mesh, 20×20×20 k-mesh for the density of states, spin-polarised): 36 s on 4 vCPUs (AMD EPYC)."]}}